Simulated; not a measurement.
{"formula": "Ta2Nb8Rh", "space_group": "C2/m", "property": "electric field gradients and quadrupole couplings", "method": {"name": "r²SCAN", "program": "dft", "known_error": "In our tests on 74 crystals, 83 quadrupole couplings of various elements lay typically 10% from the measured ones, and within 25% four times in five, though small ones can be far off."}, "notes": ["The gradients are for atoms at rest. Vzz is the tensor's principal value of largest size. A coupling is the size of eQVzz/h, for the isotope's tabulated quadrupole moment Q (Stone, IAEA, INDC(NDS)-0833, 2021). A site's number counts its element's sites in the structure's order.", "Spin–orbit coupling is left out, which can move the gradients at and beside Ta. In our tests it moved some heavy elements' by next to nothing, and Bi's in Bi₂Se₃ by over half."], "caution": "Some of these results are doubtful; see the notes after them.", "values": {"sites": {"Ta": {"Vzz_1e21_V_per_m2": -10.1, "asymmetry": 0.5, "isotope": "181Ta", "quadrupole_coupling_size_MHz": 774, "highest_NQR_line_MHz": 162}, "Nb1": {"Vzz_1e21_V_per_m2": 4.1, "asymmetry": 0.31, "Vzz_axis": "at 40° to its shortest bond (to Nb)", "isotope": "93Nb", "quadrupole_coupling_size_MHz": 31.7, "highest_NQR_line_MHz": 5.25}, "Nb2": {"Vzz_1e21_V_per_m2": -1.44, "asymmetry": 0.34, "Vzz_axis": "at 13° to its shortest bond (to Rh)", "isotope": "93Nb", "quadrupole_coupling_size_MHz": 11.2, "highest_NQR_line_MHz": 1.84}, "Nb3": {"Vzz_1e21_V_per_m2": -0.62, "asymmetry": 0.82, "Vzz_axis": "along its bonds to Nb and Ta", "isotope": "93Nb", "quadrupole_coupling_size_MHz": 4.77, "highest_NQR_line_MHz": 0.751}, "Nb4": {"Vzz_1e21_V_per_m2": 1.05, "asymmetry": 0.55, "Vzz_axis": "at 19° to its shortest bond (to Ta)", "isotope": "93Nb", "quadrupole_coupling_size_MHz": 8.13, "highest_NQR_line_MHz": 1.32}, "Rh": {"Vzz_1e21_V_per_m2": -2.27, "asymmetry": 0.28}}}, "structure": {"cell": {"a": 15.209, "b": 4.67, "c": 5.434, "beta": 90.28}, "sites": [["Ta", "4i", 0.3645, 0, 0.1825], ["Nb", "4i", 0.0895, 0, 0.5501], ["Nb", "4i", 0.1807, 0, 0.0927], ["Nb", "4i", 0.2732, 0, 0.6381], ["Nb", "4i", 0.4549, 0, 0.7266], ["Rh", "2a", 0, 0, 0]], "relaxed_in": "r²SCAN", "starting_structure": "a calculated one from the Alexandria database"}, "ground_state": {"method": "r²SCAN", "program": "dft", "energy_above_hull_meV_per_atom": 40, "magnetic_order": "none"}, "notes_on_the_results": {"notes": ["At Nb3, a coarser mesh of k-points changes the gradient by 18%.", "At Nb4, a coarser mesh of k-points changes the gradient by 8%.", "By Löwdin's projections, Nb1's d orbitals hold 4.36 electrons, and dxy + dx²−y² − (dxz + dyz)/2 − dz² is −0.04, with z along the axis of Vzz; Nb2's d orbitals hold 4.34 electrons, and dxy + dx²−y² − (dxz + dyz)/2 − dz² is +0.08, with z along the axis of Vzz; Nb4's d orbitals hold 4.30 electrons, and dxy + dx²−y² − (dxz + dyz)/2 − dz² is −0.15, with z along the axis of Vzz. These counts move charge from anions to cations, so they compare only between sites with like neighbours, and to about 0.03 electron. A positive imbalance makes Vzz more positive, but uneven p orbitals, which aren't counted, often outweigh it.", "At Ta and Rh, a coarser mesh of k-points may change the gradient by up to a quarter, or by 0.04 × 10²¹ V/m² where it is small.", "Where the asymmetry is near 1, Vzz's sign and axis say little."]}, "run_times": {"this_property": ["r²SCAN single point with electric field gradients, 2 runs (11 atoms): 12 s (480 k-points) and 24 s (972 k-points) on 16 vCPUs (AMD EPYC).", "r²SCAN single point (11 atoms, 480 k-points): 16 s on 16 vCPUs (AMD EPYC).", "Together these used 14 vCPU-minutes."]}}